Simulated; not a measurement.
{"formula": "Sr2Au4InAl3", "space_group": "P-4m2", "property": "orbital make-up of the electronic states", "method": {"name": "r²SCAN, with Löwdin's projections of the states", "program": "our DFT code", "known_error": "In our tests on 61 crystals, our DFT code and VASP agreed within 0.05 eV on a centre and 1 point on a share nine times in ten, but another choice of orbitals often changes a share by 10 to 60% of itself, and typically moves a centre by 0.1 eV, or by 0.3 for an early metal's d and 0.7 for a metal's p."}, "notes": ["Our DFT code projects the states on free atoms' orbitals, made orthogonal by Löwdin's method, and our own script averages over energy, so counts and shares are approximate.", "A shell's centre is the mean energy of the middle 80% of its filled states, over all its element's atoms, and its marks are the means around their 10% and 90% points. Its count includes its share of the bonds, so a formally empty shell has one too.", "Energies are from the Fermi level, and states are counted down to −12 eV, or −17 for In 5s, In 5p and Al 3p. A shell may have gaps between its marks, so its centre is a mean and needn't be a level. Weight in a distant band can pull a mark far out, and the centre too.", "Densities of states are of both spins, and are converged to about 5%, except beside narrow peaks and in dips. Those at the Fermi level are averaged over about 0.1 eV, so beside a steep edge they take in its tail.", "The rest of the states lies in shells that aren't named, such as most elements' outer s, or in no orbital, as between the atoms. Most metals' empty p shells aren't projected on, so their neighbours' counts and shares take in part of that weight.", "The empty d shell of Sr is projected on for the shares, and not for the counts.", "The d shell of Sr is wide enough to take in part of the neighbours' states, so its weight at the Fermi level can be too high.", "These states are calculated without spin–orbit coupling, which would split Au 5d and In 5p."], "values": {"filled_shells": {"Au 5d": {"electrons_per_atom": 9.6, "centre_eV": -5.19, "lower_mark_eV": -6.2, "upper_mark_eV": -4.2}, "In 5s": {"electrons_per_atom": 1.3, "centre_eV": -5.74, "lower_mark_eV": -8.6, "upper_mark_eV": -1.7}, "In 5p": {"electrons_per_atom": 2.5, "centre_eV": -2.98, "lower_mark_eV": -6.9, "upper_mark_eV": -0.3}, "Al 3p": {"electrons_per_atom": 2.5, "centre_eV": -2.96, "lower_mark_eV": -6.6, "upper_mark_eV": -0.3}}, "states_at_the_fermi_level_per_eV_per_atom": 0.43, "mean_states_per_eV_per_atom_in_ranges_from_the_fermi_level": {"−1.5 to 0 eV": 0.42, "−0.3 to 0 eV": 0.48, "0 to 0.3 eV": 0.39, "0 to 1.5 eV": 0.36}, "shares_at_the_fermi_level_percent": {"Al 3p": 39, "Sr 4d": 26, "In 5p": 12, "Au 5d": 8, "In 5s": 1, "the rest": 15}, "states_at_the_fermi_level_per_eV_per_atom_of_its_element": {"Sr 4d": 0.55, "Au 5d": 0.089, "In 5s": 0.04, "In 5p": 0.5, "Al 3p": 0.55}}, "structure": {"cell": {"a": 4.532, "c": 10.764}, "sites": [["Sr", "2g", 0, 0.5, 0.2442], ["Au", "1a", 0, 0, 0], ["Au", "1b", 0.5, 0.5, 0], ["Au", "2g", 0, 0.5, 0.645], ["In", "1c", 0.5, 0.5, 0.5], ["Al", "1d", 0, 0, 0.5], ["Al", "2g", 0, 0.5, 0.8818]], "relaxed_in": "r²SCAN", "starting_structure": "a calculated one from the Alexandria database"}, "ground_state": {"method": "r²SCAN", "program": "our DFT code", "energy_above_hull_meV_per_atom": 21, "magnetic_order": "none"}, "notes_on_the_results": {"notes": ["Within 1.5 eV of the Fermi level the density of states, per eV and atom and averaged over about 0.1 eV, is highest (0.52) at −0.30 eV. Within 1.5 eV of the Fermi level it is lowest (0.31) at the upper end of that range."]}, "run_times": {"this_property": ["Our DFT code, r²SCAN single point with density of states, 2 runs (10 atoms, 256 k-points, 1,350-point k-mesh for the density of states): 32 to 34 s each on 16 vCPUs (AMD EPYC).", "Of these, the runs added for the analysis of the shells (methods run: r²SCAN) used 9.1 vCPU-minutes.", "Of these, the runs added for the analysis of the Fermi level (methods run: r²SCAN) used 8.5 vCPU-minutes.", "A calculation may also rest on runs that weren't added for it."]}}